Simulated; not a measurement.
{"formula": "TlPbTiBr6", "space_group": "P1", "property": "Bader charges", "method": {"name": "r²SCAN+U+rVV10 (U = 1.4 eV on Ti), with Bader's analysis of the density", "program": "our DFT code", "known_error": "In our tests on over 100 crystals, our DFT code's and VASP's mean charges of an element differed by 0.01 e in the median, and by about 0.3 e at most, in perchlorates, where our DFT code's match a calculation with all the electrons."}, "notes": ["A Bader charge is not an oxidation state: in a salt it's usually smaller, and in an alloy it also counts how the atoms share the space.", "Our own script averages the atoms' charges, and gives any maximum of the density on a bond between two like atoms of a non-metal or metalloid to those atoms.", "The values leave out spin–orbit coupling.", "The remaining notes are on the crystal's structure and ground state.", "In our tests on five chlorides and bromides, the gap in r²SCAN with a U was up to 1.5 eV too narrow.", "r²SCAN+U+rVV10 can choose the wrong magnetic order, or give one to a crystal that really has none.", "A U can give moments to a compound with one d electron that really has none, as it does the metal SrVO₃, and VO₂, whose ions really pair.", "With a U, an order of the d orbitals can distort a crystal far more than it really does."], "caution": "The crystal's structure or ground state is in some doubt; see the notes after the results.", "values": {"mean_charges_e": {"Tl": 0.72, "Pb": 1.21, "Ti": 1.8, "Br": -0.62}, "mean_basin_volumes_Å3": {"Tl": 30.9, "Pb": 27.4, "Ti": 10.5, "Br": 34.3}}, "structure": {"cell": {"a": 5.995, "b": 7.231, "c": 7.241, "alpha": 61, "beta": 89.59, "gamma": 88.81}, "sites": [["Tl", "1a", 0, 0, 0], ["Pb", "1a", 0.6859, 0.6745, 0.6752], ["Ti", "1a", 0.7715, 0.3397, 0.3338], ["Br", "1a", 0.0271, 0.4476, 0], ["Br", "1a", 0.0266, 0.5556, 0.4428], ["Br", "1a", 0.0311, 0.0019, 0.5556], ["Br", "1a", 0.5388, 0.6779, 0.0876], ["Br", "1a", 0.5457, 0.1001, 0.2467], ["Br", "1a", 0.5475, 0.2576, 0.6739]], "relaxed_in": "r²SCAN+U+rVV10 (U = 1.4 eV on Ti)", "starting_structure": "a calculated one from the Alexandria database"}, "ground_state": {"method": "r²SCAN+U+rVV10", "program": "our DFT code", "energy_above_hull_meV_per_atom": 23, "magnetic_order": "ferromagnetic", "kind_of_order_is_decided_in_this_method": false}, "notes_on_the_results": {"notes": ["The remaining notes are on the crystal's structure and ground state.", "The crystal's relaxation moved far from the starting structure.", "The crystal's relaxation began in space group P312 with 9 atoms in the primitive cell, and didn't keep that symmetry.", "The magnetic order is undecided, since the lowest states are too close to rank with confidence.", "The gap depends on the order: in r²SCAN+U+rVV10 and on the same k-points, another state, with opposed spins and no net moment, has a gap that is 0.07 eV wider."]}, "run_times": {"this_property": ["Our DFT code, r²SCAN+U+rVV10 single point with Bader charges (9 atoms, 160 k-points, spin-polarised): 70 s on 16 vCPUs (Intel Xeon)."]}}